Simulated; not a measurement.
{"title": "A matched pair for the selective deposition of Mo: MoCl₅, with BuPO₃H₂ as the inhibitor, on TaN(100) and on SiO₂", "precursor": "MoCl₅ [molybdenum pentachloride]", "inhibitor": "BuPO₃H₂ [butylphosphonic acid]", "co-reactant": "H₂ [hydrogen]", "series": ["Selective deposition: MoCl₅ [molybdenum pentachloride], after BuPO₃H₂ [butylphosphonic acid], on two surfaces. The first is each member in turn, and the second is amorphous SiO₂ with 4.1 OH per nm²", "Selective deposition: MoCl₅ [molybdenum pentachloride], after each inhibitor, on two surfaces. The first is bare cubic TaN(100), distorted, and the second is amorphous SiO₂ with 4.1 OH per nm²"], "method": "Plane-wave PAW DFT, on periodic slabs. Learned potentials quenched any glass and proposed the poses and paths, and r²SCAN+rVV10 refined the lowest, so it gives the structures, bond lengths and charges. The other functionals' energies are single points on those structures, with hybrids only where the slab has a gap. A lower pose or path may exist, and only a few sorts of first reaction were searched. On a layer those were up to three sorts at what is left of the surface, and one attack on the inhibitor.", "known_errors": "Such calculations failed our test of whether they predict a measured selectivity. A kinetic rule, which we fixed beforehand, turned their energies into a call of growth on one surface, on the other, or with no selectivity. It was right for 22 of 50 published cases (44%), where always saying “no selectivity” is right for 25. Of the 25 selective cases it got 6 and had 3 backwards, and it called 9 of the other 25 selective. Where all the functionals agreed it was right for 19 of 38. On 24 further cases it got 11, as does that same guess. This tests the slabs, the energies and that rule together, and says nothing of any one energy's accuracy. The simpler comparisons of rates that are given here weren't tested themselves, and neither they nor the methods' agreement should be read as a forecast of whether or where a film grows. Each surface is one small, ideal patch, which is taken to stay as it is. A rate is that of the most reactive site that was found, however scarce, so a face with few such sites can seem as reactive as one with many. Steps, grain boundaries, dirt, later reactions, the precursor's decomposition in the gas and the growth of nuclei are left out, so a ratio of first steps' rates isn't a film's selectivity. This method's transition states missed our check against measurements: r²SCAN+rVV10 put 18 of 19, mostly of small molecules on silicon and metals, lower against the gas than experiments do, and was off by 0.38 eV on average (76% of their mean size, or 3.7 decades in a rate at 250 °C), and rev-vdW-DF2 by 0.30 eV (59%). A second check judged r²SCAN+rVV10's mean errors by pass marks that we fixed beforehand. Its measurements are mostly of small molecules, and its desorptions mostly of weakly bound ones, near 200 K. The 55 free-energy barriers to desorption from metals were 22% off, mostly too high, which passes, but is no better than guessing one value for all (rev-vdW-DF2 was 30% off, mostly too low, and misses). Without Au and Ag r²SCAN+rVV10's error is 32%, which would miss. The 31 on bare oxides and graphite were 18% off, which passes (rev-vdW-DF2 was 29% off, and misses). The 20 prefactors of desorption were 1.5 decades off, mostly too high, which only just passes, but is no better than guessing one value for all. The 16 free-energy barriers to a first reaction on metals were 26% off, mostly too low, which misses (rev-vdW-DF2 was 26% off, mostly too low, and misses). The 14 free-energy barriers to a layer's decomposition on metals were 51% off, mostly too high, which misses, and is no better than guessing one value for all (rev-vdW-DF2 was 50% off, and misses). The worst was four times too high, in a perfect layer that left its fragments no free site, and 3 more layers gave no value. The 10 chances that a precursor reacts at a collision were 4.2 decades off, too high in 8, which misses, and is no better than guessing one value for all (rev-vdW-DF2 was 4.0 decades off, too high in 8, and misses). About half of those references are our estimates from the dose that saturates a face, whereas the calculation is for its best site. The 12 chances that H₂ or CH₄ reacts at a collision with a metal were 1.6 decades off, too high in 12, which passes (rev-vdW-DF2 was 1.0 decades off, too high in 10, and passes). The 43 full layers' densities were 27% off, which misses. On metals the outcome was right for 42 of 43 molecules that react on heating, and 18 of 27 that leave whole, which misses. Another 5 of its slowest cases hadn't ended. No rate was checked for a precursor of Mo, Ru or Hf, on a native oxide, or for any precursor on a layer. The TaN(100) slab isn't in its lowest form. The values here count from the slab as it was prepared, unless they say otherwise. We didn't test whether a state has taken a lower form. Our TaN(100) has only three planes, which may be too few. The SiO₂ slab isn't in its lowest form. The values here count from the slab as it was prepared, unless they say otherwise.", "definitions": "Energies are electronic ones, in eV, with no zero-point term. A binding energy, a top and a reaction energy count from the surface and the molecule apart, and are negative where they lie lower. A reaction's top is its highest saddle, or what stands in for one, and its products may lie higher still. Its barrier is that top above the whole molecule's bound state, as it's given. No barrier was searched between that state and the gas or a path's start, so the desorption barrier is taken as the binding's size. A reaction's values are those of the site where its path was followed, and its product may lie lower at another. A table of the fastest reaction's rates takes each method's own fastest at each temperature. But on a layer each reaction's way in from the gas was followed too, and gives the top where it's the harder step. A layer's loss counts from the intact layer, with any co-reactant apart. It's that of one of the better-held molecules, so a weaker one may go sooner, and the last ones later. A method that has no value for it is given r²SCAN+rVV10's in the fates. Those and the uptakes are a freshly dosed layer's, before any co-reactant. A star marks what is bound to the surface, and ·H a molecule or ligand that has taken up a hydrogen.", "rates": {"about": "Rates are by transition-state theory, from each named method's energies on r²SCAN+rVV10's structures, with a value for each temperature. The spread is the range of the methods' logarithms. rev-vdW-DF2 and optB88-vdW are close kin, so their agreement shows little. Gases are ideal, with their translation, rigid rotation, symmetry number and spin. Calculated vibrations are r²SCAN+rVV10's harmonic ones, of the whole molecule and of the surface's light atoms that it engages. A small imaginary one counts as real, and any under 50 cm⁻¹ is raised to that. Vibrations from the clean face are r²SCAN+rVV10's harmonic ones for the same sort of state without the inhibitor, so they leave out any entropy that crowding takes. Estimated vibrations come from a rule of ours, which turns a gas's rigid motions into soft vibrations and is fitted to calculated ones, so their prefactors are only typical ones. On 919 calculated states, most of them outside that fit, it misses the free energy's thermal part by 12% on average (about 13-fold in a rate at 280 °C), and by far more with bulky ligands, so it's shifted to match a like calculated state where there is one. Every site is taken to cover 0.2 nm², to match the calculated one, to ignore its neighbours and to trap each molecule that strikes it while it's empty. Desorption follows from that by detailed balance. “At once” marks a constant over kT/h, about 10¹³ s⁻¹, where this theory fails and no spread is given. A reaction's rate is how fast an unreacted site is converted for good, if that were its only reaction. A product can fall back until its by-product leaves, or until a further step uses it up, which is assumed to take a second. Only the time that a site spends unreacted is counted, so a rate can exceed that step's. A reaction with no barrier, whose product lies below the bound molecule, is taken straight from the gas, with no wait as that molecule, so its rate is an upper limit. A layer's group that leaves as a molecule counts as lost only once it's in the gas. An H atom that splits off an arriving molecule on a metal is assumed not to return. The rate includes the wait for a molecule, so it can't exceed the collisions, and methods that all reach that limit may still differ on the barrier. Tunnelling, other conformers and a weakly bound molecule's free gliding are left out, so the spread isn't the whole error. These are single steps on an ideal face, and not rates of growth.", "celsius": [250, 400, 550], "pressures_Pa": {"precursor": 10, "inhibitor": 100, "co-reactant": 100}}, "surfaces": {"TaN(100)": {"is": "bare cubic TaN(100), distorted", "note": "Real cubic TaN has vacancies. This perfect, thin slab distorts, which lifts one top N in four and lowers the energy by about 0.17 eV for each top Ta. That pattern is this cell's, not a measured one, and an adsorbate can change it.", "work_function_eV": {"r²SCAN+rVV10": 3.34}}, "SiO₂": {"is": "amorphous SiO₂ with 4.1 OH per nm²", "note": "This is one patch of 1.5 nm² of one glass, whose sites differ from each other and from other patches'. It has strained small rings, and hollows about 5 Å deep.", "slab's_band_edges_from_the_vacuum_eV": {"r²SCAN+rVV10": {"highest_filled": -8.15, "lowest_empty": -1.93}, "HSE06-D3(BJ)": {"highest_filled": -9.09, "lowest_empty": -1.75}}}}, "precursor_on_the_clean_surfaces": {"TaN(100)": {"cell": "1.54 nm², 96 atoms before the gas, 3×3 k-points and 510 eV", "doubts": ["Some of these results are doubtful; see the notes after them."], "whole_molecule": {"held_by": "4 bonds between its Cl and the face's Ta and 1 bond between its Mo and the face's N", "shortest_distances_Å": {"its Cl to the face's Ta": 2.41, "its Mo to the face's N": 2.25}, "its_most_stretched_bond": "Mo–Cl, by 12%", "bader_charge_of_the_bound_molecule_e": -1.8, "binding_energy_eV": {"r²SCAN+rVV10": -8.25, "rev-vdW-DF2": -7.06, "optB88-vdW": -7.48, "spread": "1.19 eV (14%)"}, "vibrations": "calculated", "desorption": {"log10_prefactor_per_second_at_400_C": 19.1, "log10_rate_constant_per_second": {"r²SCAN+rVV10": [-59.0, -41.6, -30.5], "rev-vdW-DF2": [-47.5, -32.6, -23.2], "optB88-vdW": [-51.6, -35.8, -25.8], "spread": [11.5, 9.0, 7.3]}}}, "fastest_reaction_by_r²SCAN+rVV10_at_400_C": {"equation": "MoCl₅ → MoCl₄* + Cl*", "doubts": ["Some of these results are doubtful; see the notes after them."], "sort": "scission of its Mo–Cl bond", "lengths_at_its_top_Å": {"Mo–Cl, parting": 3.07}, "bader_charge_of_the_gas's_atoms_at_its_end_e": -2.02, "reaction_energy_eV": {"r²SCAN+rVV10": -8.53, "rev-vdW-DF2": -7.67, "optB88-vdW": -7.77, "spread": "0.86 eV (10%)"}, "vibrations": "calculated and estimated", "log10_prefactor_per_second_at_400_C": 12.7, "notes_on_the_results": {"doubts": ["A constrained structure stands in for its transition state, so its rate is rough. By r²SCAN+rVV10 at 400 °C its product mostly falls back, so its rate rests on the assumed further step, and would be higher if that is quicker."]}}, "notes_on_the_results": {"doubts": ["The face has rearranged under the bound molecule, in that 1 of its Ta–N bonds parted. The binding includes that, and no barrier to it was searched for."]}}, "SiO₂": {"cell": "1.45 nm², 101 atoms before the gas, 1×1 k-points and 540 eV", "whole_molecule": {"held_by": "1 bond between its Mo and the face's O and 1 hydrogen bond between its Cl and the face's H", "shortest_distances_Å": {"its Mo to the face's O": 2.28, "its Cl to the face's H": 2.11}, "bader_charge_of_the_bound_molecule_e": -0.04, "binding_energy_eV": {"r²SCAN+rVV10": -1.08, "rev-vdW-DF2": -0.9, "optB88-vdW": -1.18, "HSE06-D3(BJ)": -1.15, "spread": "0.28 eV (26%)"}, "vibrations": "calculated", "desorption": {"log10_prefactor_per_second_at_400_C": 17.6, "log10_rate_constant_per_second": {"r²SCAN+rVV10": [8.3, 10.4, 11.7], "rev-vdW-DF2": [10.0, 11.7, 12.8], "optB88-vdW": [7.4, 9.7, 11.1], "HSE06-D3(BJ)": [7.6, 9.9, 11.3], "spread": [2.6, 2.0, 1.7]}}}, "fastest_reaction_by_r²SCAN+rVV10_at_400_C": {"equation": "O–H* + MoCl₅ → O–MoCl₄* + HCl", "doubts": ["Some of these results are doubtful; see the notes after them."], "sort": "exchange of its Cl with the face's O–H", "lengths_at_its_top_Å": {"O–H, parting": 1.83, "H–Cl, forming": 1.31, "Mo–O, forming": 1.96}, "reaction_energy_with_the_by_product_in_the_gas_eV": {"r²SCAN+rVV10": -0.2, "rev-vdW-DF2": -0.15, "optB88-vdW": -0.4, "HSE06-D3(BJ)": -0.35, "spread": "0.25 eV (125%)"}, "the_same_with_the_product_settled_to_a_lower_form_which_the_rates_do_not_use_eV": {"r²SCAN+rVV10": -0.67, "rev-vdW-DF2": -0.5, "optB88-vdW": -0.65, "HSE06-D3(BJ)": -0.72, "spread": "0.22 eV (33%)"}, "desorption_barrier_of_the_by_product_eV": {"r²SCAN+rVV10": 0.34, "rev-vdW-DF2": 0.31, "optB88-vdW": 0.4, "HSE06-D3(BJ)": 0.37, "spread": "0.09 eV (26%)"}, "vibrations": "calculated", "log10_prefactor_per_second_at_400_C": 13.3, "notes_on_the_results": {"doubts": ["Another proposed path, which might be lower, came to nothing in DFT."]}}, "other_reactions": [{"equation": "MoCl₅ → MoCl₄* + Cl*", "no_result": "DFT followed it, but its top, its product or its rate was unsound, so its values are left out. As calculated it wasn't clearly faster than those that are given, though it might be."}]}}, "inhibitor_on_the_clean_surfaces": {"TaN(100)": {"cell": "1.54 nm², 96 atoms before the gas, 3×3 k-points and 540 eV", "doubts": ["Some of these results are doubtful; see the notes after them."], "whole_molecule": {"held_by": "1 bond between its P and the face's N and 3 bonds between its O and the face's Ta", "shortest_distances_Å": {"its P to the face's N": 1.68, "its O to the face's Ta": 2.16}, "its_most_stretched_bond": "P–O, by 18%", "bader_charge_of_the_bound_molecule_e": -0.05, "binding_energy_eV": {"r²SCAN+rVV10": -2.79, "rev-vdW-DF2": -2.43, "optB88-vdW": -2.55, "spread": "0.36 eV (13%)"}, "vibrations": "calculated", "desorption": {"log10_prefactor_per_second_at_400_C": 20.3, "log10_rate_constant_per_second": {"r²SCAN+rVV10": [-5.3, 0.4, 4.0], "rev-vdW-DF2": [-1.8, 3.1, 6.3], "optB88-vdW": [-3.0, 2.3, 5.5], "spread": [3.5, 2.7, 2.3]}}}, "fastest_reaction_by_r²SCAN+rVV10_at_400_C": {"equation": "BuPO₃H₂ → O₂P(OH)Bu* + H*, by O–H scission, with the H going to the face's N", "doubts": ["Some of these results are doubtful; see the notes after them."], "sort": "scission of its O–H bond at the face's N", "bader_charge_of_the_gas's_atoms_at_its_end_e": -0.42, "reaction_energy_eV": {"r²SCAN+rVV10": -3.99, "rev-vdW-DF2": -3.46, "optB88-vdW": -3.71, "spread": "0.53 eV (13%)"}, "vibrations": "calculated", "notes_on_the_results": {"doubts": ["No barrier was found on the path to its product, so its rate is an upper limit.", "Its reaction energy is that of a lower form of the product, to which no way was calculated."]}}, "other_reactions": [{"equation": "BuPO₃H₂ → O₂P(OH)Bu* + H*, by O–H scission, on the face's metal atoms", "r²SCAN+rVV10": {"reaction_energy_eV": -4.66}}], "notes_on_the_results": {"doubts": ["The bound molecule's P has become five-fold, by a covalent bond to the face's N. The binding includes that addition, and no barrier to it was searched for.", "The single point of the bound molecule has a force of 0.17 eV/Å, where the run that made its structure had 0.02. That run had no spin, and the single point has moments."]}}, "SiO₂": {"cell": "1.45 nm², 101 atoms before the gas, 1×1 k-points and 540 eV", "whole_molecule": {"held_by": "2 hydrogen bonds between its O and the face's H and 2 hydrogen bonds between its H and the face's O", "shortest_distances_Å": {"its O to the face's H": 1.61, "its H to the face's O": 1.77}, "bader_charge_of_the_bound_molecule_e": 0.02, "binding_energy_eV": {"r²SCAN+rVV10": -1.62, "rev-vdW-DF2": -1.52, "optB88-vdW": -1.73, "HSE06-D3(BJ)": -1.7, "ωB97M-V": -1.57, "spread": "0.21 eV (13%)"}, "vibrations": "calculated", "desorption": {"log10_prefactor_per_second_at_400_C": 20.5, "log10_rate_constant_per_second": {"r²SCAN+rVV10": [5.8, 9.1, 11.2], "rev-vdW-DF2": [6.8, 9.9, 11.8], "optB88-vdW": [4.8, 8.3, 10.5], "HSE06-D3(BJ)": [5.0, 8.5, 10.7], "ωB97M-V": [6.3, 9.5, 11.5], "spread": [2.0, 1.6, 1.3]}}}, "fastest_reaction_by_r²SCAN+rVV10_at_400_C": {"equation": "OH* + BuPO₃H₂ → O₂P(OH)Bu* + H₂O", "sort": "condensation of its O–H with the face's O–H group", "lengths_at_its_top_Å": {"O–H, parting": 1.57, "Si–O, parting": 2.0, "H–O, forming": 1.0, "Si–O, forming": 1.71}, "reaction_energy_with_the_by_product_in_the_gas_eV": {"r²SCAN+rVV10": -0.85, "rev-vdW-DF2": -0.8, "optB88-vdW": -0.96, "HSE06-D3(BJ)": -0.97, "ωB97M-V": -0.88, "spread": "0.17 eV (20%)"}, "the_same_with_the_product_settled_to_a_lower_form_which_the_rates_do_not_use_eV": {"r²SCAN+rVV10": -1.06, "rev-vdW-DF2": -1.01, "optB88-vdW": -1.19, "HSE06-D3(BJ)": -1.18, "ωB97M-V": -1.04, "spread": "0.18 eV (17%)"}, "desorption_barrier_of_the_by_product_eV": {"r²SCAN+rVV10": 0.46, "rev-vdW-DF2": 0.36, "optB88-vdW": 0.41, "HSE06-D3(BJ)": 0.38, "ωB97M-V": 0.41, "spread": "0.10 eV (22%)"}, "vibrations": "calculated", "log10_prefactor_per_second_at_400_C": 12.1}, "other_reactions": [{"equation": "BuPO₃H₂ → O₂P(OH)Bu* + H*, by O–H scission, opening one of the face's Si–O bonds", "doubts": ["Some of these results are doubtful; see the notes after them."], "r²SCAN+rVV10": {"reaction_energy_eV": -1.45}, "notes_on_the_results": {"doubts": ["At 400 °C its product mostly falls back.", "Its top has no imaginary vibration among the atoms that were moved, so it's very flat, or needs more of the face to move.", "Its reaction energy is that of a lower form of the product, to which no way was calculated."]}}]}}, "inhibitor_layers": {"TaN(100)": {"form": "a layer of PC₄H₁₀O₃ from BuPO₃H₂, held by O–Ta bonds (BuPO₃H₂ → PC₄H₁₀O₃* + ½ H₂)", "doubts": ["Some of these results are doubtful; see the notes after them."], "molecules_in_the_cell": 8, "molecules_per_nm2": 5.2, "height_Å": 8.1, "bonds_to_the_face": {"O–Ta": {"for_each_molecule": 2.0, "mean_Å": 2.13}}, "share_of_the_face_hidden_from_above": 1.0, "widest_opening_from_above_Å": 0.0, "widest_opening_with_one_missing_Å": 1.0, "energy_of_adding_the_first_eV": {"r²SCAN+rVV10": -4.09, "rev-vdW-DF2": -3.64, "optB88-vdW": -3.84, "spread": "0.45 eV (11%)"}, "loss_by_heat": {"equation": "C₄H₁₀O₃P* → C₄H₁₀O₂P* + O*", "doubts": ["An acid's layer on a metal may also decompose by C–H scission, which wasn't searched, and so may go far sooner than this.", "Some of these results are doubtful; see the notes after them."], "reaction_energy_eV": {"r²SCAN+rVV10": 1.21, "rev-vdW-DF2": 1.05, "optB88-vdW": 1.0, "spread": "0.21 eV (17%)"}, "vibrations": "calculated and estimated", "notes_on_the_results": {"doubts": ["By r²SCAN+rVV10 at 400 °C its product mostly falls back, so its rate of crossing is an upper limit on its decomposing by this path.", "In C₄H₁₀O₃P* → C₄H₁₀O₂P* + O* nothing was followed to the gas. Its products were reached by no joined path, and may still lie far above their lowest places. So the molecule may decompose nearly as fast as it crosses that top."]}}, "loss_by_H₂": {"equation": "C₄H₁₀O₃P* + H₂ → BuPO₃H₂ + H*", "doubts": ["Its top is the highest structure on the lowest way through all that DFT's search calculated, and may be no true saddle.", "Some of these results are doubtful; see the notes after them."], "note": "In r²SCAN+rVV10 its top is crossed far faster than this, and the rate is set by the escape of what leaves.", "reaction_energy_with_the_by_product_adsorbed_eV": {"r²SCAN+rVV10": 1.09, "rev-vdW-DF2": 1.14, "optB88-vdW": 1.16, "spread": "0.07 eV (6%)"}, "vibrations": "calculated", "notes_on_the_results": {"doubts": ["An approximate top stands in for its transition state, so its rate is rough.", "This is of H₂'s binding. No bound state of the whole molecule was found."]}}, "notes_on_the_results": {"doubts": ["The program warned of the clean slab (uncompensated moments).", "The single point of the cell with 4 molecules lies 0.06 eV below its relaxation's last energy, so the two are in unlike electronic states.", "The single point of the cell with 5 molecules lies 0.05 eV below its relaxation's last energy, so the two are in unlike electronic states.", "The program warned of the cell with 5 molecules (changed order).", "The program warned of the cell with 9 molecules (density in vacuum).", "The metal is weakly magnetic at some coverages and not at others, which may be the functional's or the k-mesh's doing."]}}, "SiO₂": {"form": "a layer of PC₄H₁₀O₃ from BuPO₃H₂, held by O–Si bonds, in place of some of the face's OH (BuPO₃H₂ + OH* → PC₄H₁₀O₃* + H₂O)", "molecules_in_the_cell": 5, "molecules_per_nm2": 3.4, "height_Å": 6.0, "bonds_to_the_face": {"O–Si": {"for_each_molecule": 1.0, "mean_Å": 1.62}}, "hydrogen_bonds": {"the face's O–H to its O": {"for_each_molecule": 0.2, "mean_Å": 1.59}, "its O–H to the face's O": {"for_each_molecule": 0.2, "mean_Å": 1.89}}, "share_of_the_face_hidden_from_above": 0.88, "widest_opening_from_above_Å": 2.2, "widest_opening_with_one_missing_Å": 2.9, "face's_protons_left_in_the_cell": {"O–H": 1}, "energy_of_adding_the_first_eV": {"r²SCAN+rVV10": -1.03, "rev-vdW-DF2": -1.0, "optB88-vdW": -1.17, "HSE06-D3(BJ)": -1.16, "ωB97M-V": -1.01, "spread": "0.17 eV (17%)"}, "loss_by_heat": {"equation": "C₄H₁₀O₃P* + H* → BuPO₃H₂", "doubts": ["Some of these results are doubtful; see the notes after them."], "note": "In r²SCAN+rVV10 its top is crossed far faster than this, and the rate is set by the escape of what leaves.", "reaction_energy_with_the_by_product_in_the_gas_eV": {"r²SCAN+rVV10": 3.76, "rev-vdW-DF2": 3.46, "optB88-vdW": 3.73, "HSE06-D3(BJ)": 3.72, "ωB97M-V": 3.72, "spread": "0.30 eV (8%)"}, "vibrations": "calculated", "notes_on_the_results": {"doubts": ["The layer is crowded, in that its weakest molecule gains 0.4 eV less than a lone one in r²SCAN+rVV10. Any one molecule's loss can relieve that, so a fast loss may only thin the layer.", "At the end of the path of C₄H₁₀O₃P* + H* → BuPO₃H₂, what should leave has given a proton away, and is still bonded to the face's Si. So that state isn't the equation's products, and no energy is given for those on the surface."]}}, "loss_by_H₂": {"equation": "C₄H₁₀O₃P* + H₂ → BuPO₃H₂ + H*", "doubts": ["Some of these results are doubtful; see the notes after them."], "vibrations": "calculated", "notes_on_the_results": {"doubts": ["The layer is crowded, in that its weakest molecule gains 0.4 eV less than a lone one in r²SCAN+rVV10. Any one molecule's loss can relieve that, so a fast loss may only thin the layer."]}}}}, "precursor_on_a_full_layer": {"SiO₂": {"cell": "1.45 nm², with 181 atoms in the slab and its layer, 1×1 k-points and a cutoff of 540 eV", "doubts": ["Some of these results are doubtful; see the notes after them."], "not_searched": ["The clean face's reaction MoCl₅ → MoCl₄* + Cl* wasn't searched here."], "whole_molecule": {"held_by": "no bond or hydrogen bond, going by distances", "shortest_distances_Å": {"its Mo to an inhibitor's O": 3.42}, "height_of_its_Mo_above_the_undisturbed_layer's_highest_heavy_atom_Å": -1.8, "bader_charge_of_the_bound_molecule_e": 0.01, "binding_energy_eV": {"r²SCAN+rVV10": -0.8, "rev-vdW-DF2": -0.63, "optB88-vdW": -0.97, "HSE06-D3(BJ)": -0.9, "spread": "0.34 eV (42%)"}, "vibrations": "estimated", "desorption": {"log10_prefactor_per_second_at_400_C": 16.5, "log10_rate_constant_per_second": {"r²SCAN+rVV10": [11.3, 12.5, 13.2], "rev-vdW-DF2": [12.9, "at once", "at once"], "optB88-vdW": [9.7, 11.2, 12.2], "HSE06-D3(BJ)": [10.3, 11.7, 12.6], "spread": [3.2, null, null]}}}, "fastest_reaction_by_r²SCAN+rVV10_at_400_C": {"equation": "[C₄H₉O₃P]H* + MoCl₅ → [C₄H₉O₃P]MoCl₄* + HCl, where the inhibitor's group is in square brackets", "doubts": ["Some of these results are doubtful; see the notes after them."], "sort": "an attack at the inhibitor's own O–H", "lengths_at_its_top_Å": {"O–H, parting": 1.31, "H–Cl, forming": 1.49, "Mo–O, forming": 2.1}, "reaction_energy_with_the_by_product_in_the_gas_eV": {"r²SCAN+rVV10": 0.03, "rev-vdW-DF2": 0.1, "optB88-vdW": -0.19, "HSE06-D3(BJ)": -0.1, "spread": "0.29 eV"}, "desorption_barrier_of_the_by_product_eV": {"r²SCAN+rVV10": 0.67, "rev-vdW-DF2": 0.6, "optB88-vdW": 0.7, "HSE06-D3(BJ)": 0.67, "spread": "0.10 eV (15%)"}, "vibrations": "calculated and estimated", "log10_prefactor_per_second_at_400_C": 12.2, "notes_on_the_results": {"doubts": ["Its saddle wasn't followed down to the reactants and the products.", "Its product's acid group has another O that could also bond to the Mo. That chelate wasn't searched for, and may be lower."]}}, "notes_on_the_results": {"doubts": ["D3's coefficients for Mo switch near these structures, by a step of about 0.10 eV for each such atom, so HSE06-D3(BJ)'s values are less sure."]}}}, "precursor_on_a_layer_with_one_molecule_missing": {"TaN(100)": {"note": "These take the layer as given, though r²SCAN+rVV10 doesn't show it to stay at 550 °C.", "cell": "1.54 nm², with 222 atoms in the slab and its layer, 3×3 k-points and a cutoff of 540 eV", "doubts": ["Some of these results are doubtful; see the notes after them."], "whole_molecule": {"held_by": "the charge that it has traded with the surface, with no bond or hydrogen bond, going by distances", "shortest_distances_Å": {"its Cl to an inhibitor's H": 2.67}, "height_of_its_Mo_above_the_undisturbed_layer's_highest_heavy_atom_Å": -0.1, "bader_charge_of_the_bound_molecule_e": -0.88, "binding_energy_eV": {"r²SCAN+rVV10": -2.45, "rev-vdW-DF2": -1.92, "optB88-vdW": -2.28, "spread": "0.53 eV (22%)"}, "vibrations": "estimated", "desorption": {"log10_prefactor_per_second_at_400_C": 16.8, "log10_rate_constant_per_second": {"r²SCAN+rVV10": [-5.3, -0.4, 2.7], "rev-vdW-DF2": [-0.2, 3.6, 6.0], "optB88-vdW": [-3.8, 0.9, 3.8], "spread": [5.1, 4.0, 3.3]}}}, "note_on_the_rates": "They take the molecule to wait as the bound ion, whose coverage isn't known. An empty site's rate, which is an upper limit, has a log10 of 4.0 at 400 °C in r²SCAN+rVV10.", "notes_on_the_results": {"doubts": ["The bound precursor is partly or wholly an ion, with no bond to the face or the layer. Such ions repel, so this binding holds only for about one to a cell, and doesn't show that they would fill the sites. No hybrid checked that transfer of charge, which semilocal functionals tend to overstate.", "The search met a form of the layer that lies 0.19 eV below the one that it was given, and its energies count from that."]}}, "SiO₂": {"cell": "1.45 nm², with 165 atoms in the slab and its layer, 1×1 k-points and a cutoff of 540 eV", "not_searched": ["The clean face's reaction MoCl₅ → MoCl₄* + Cl* wasn't searched here."], "whole_molecule": {"held_by": "bonding of its Mo to an inhibitor's O and hydrogen bonding of its Cl to the face's H", "shortest_distances_Å": {"its Cl to the face's H": 2.18, "its Mo to an inhibitor's O": 2.05}, "height_of_its_Mo_above_the_undisturbed_layer's_highest_heavy_atom_Å": -3.0, "bader_charge_of_the_bound_molecule_e": -0.15, "binding_energy_eV": {"r²SCAN+rVV10": -1.66, "rev-vdW-DF2": -1.53, "optB88-vdW": -1.87, "HSE06-D3(BJ)": -1.83, "spread": "0.34 eV (20%)"}, "vibrations": "estimated", "desorption": {"log10_prefactor_per_second_at_400_C": 17.6, "log10_rate_constant_per_second": {"r²SCAN+rVV10": [2.2, 5.6, 7.8], "rev-vdW-DF2": [3.4, 6.6, 8.6], "optB88-vdW": [0.1, 4.0, 6.5], "HSE06-D3(BJ)": [0.5, 4.3, 6.7], "spread": [3.3, 2.6, 2.1]}}}, "fastest_reaction_by_r²SCAN+rVV10_at_400_C": {"equation": "[C₄H₉O₃P]H* + MoCl₅ → [C₄H₉O₃P]MoCl₄* + HCl, where the inhibitor's group is in square brackets", "doubts": ["Some of these results are doubtful; see the notes after them."], "sort": "an attack at the inhibitor's own O–H, with the precursor bonding to that group's free O", "reaction_energy_with_the_by_product_in_the_gas_eV": {"r²SCAN+rVV10": 0.0, "rev-vdW-DF2": 0.0, "optB88-vdW": -0.33, "HSE06-D3(BJ)": -0.2, "spread": "0.33 eV"}, "vibrations": "estimated", "notes_on_the_results": {"doubts": ["Its energy rises all the way to its products, with no transition state.", "Its product's acid group has another O that could also bond to the Mo. That chelate wasn't searched for, and may be lower.", "In the learned potential its products didn't keep the equation's bonds while they lay together on the surface, so only their energy apart is given."]}}}}, "comparison": {"about": "These are calculated steps on ideal slabs, and no forecast of whether or where a film grows, even where the methods agree. A rule that we built on such steps called 22 of 50 published cases of selective deposition rightly (44%), where always saying “no selectivity” gets 25. What follows comes from the same states as the rates above. The precursor's uptake is how often an empty site gains it for at least a second. Where the bound molecule stays that long, every collision is assumed to count, less any that a calculated saddle before that state turns back. Otherwise it's the collisions times the chance of its likeliest reaction that leaves its central atom there. It has a range where a product can fall back or carry that atom off, or where the whole molecule, if it ignored its neighbours, would fill most sites but leaves within a second, as the further step that uses that state up takes a second or no time. Where r²SCAN+rVV10 has a by-product leave within that second, its calculated exit is the further step, and gives no range. By our own criterion the inhibitor stays where a lone molecule takes the layer's form within 100 s at 100 Pa, and then can't return to the gas within a second. A form that loses an H to a metal, or an acidic one to a bare metallic nitride's N or a metal's adsorbed O (whose hop to the metal is assumed), stays instead unless it's over 0.2 eV uphill in free energy, with that H adsorbed or gone as H₂ at 0.1 Pa, and always where we lack the H's energy. The layer is then taken to be complete, unless heat removes one of its molecules, or takes one over the top of a scission on a metal (other than a β hydrogen's), within a second, which may only thin it, and the precursor then has no rate. Nor has it where a form that wouldn't last crosses such a top, or loses one of two fragments other than H, sooner than it returns to the gas. Otherwise, where no form stays the surface is taken to be clean, though a few molecules may still break there, and where only another form does, whose layer wasn't calculated, the precursor has no rate. A layer is full by our own cut-off on what a further molecule gains, and a missing molecule's site is as it was before the inhibitor came. Further bonds, cross-links and reactions of a molecule's leftover ligands are left out, and only a few sorts of loss were searched. A form that has given off a by-product is assumed not to return, though on a hydroxylated oxide it might, by taking a neighbouring OH's proton.", "the_inhibitor's_fate": {"TaN(100)": {"note": "These leave out a possible way of decomposing, which wasn't searched.", "r²SCAN+rVV10": ["stays", "stays", "thins or decomposes"], "rev-vdW-DF2": ["stays", "thins or decomposes", "thins or decomposes"], "optB88-vdW": ["stays", "thins or decomposes", "thins or decomposes"]}, "SiO₂": {"r²SCAN+rVV10": ["stays", "stays", "stays"], "rev-vdW-DF2": ["stays", "stays", "stays"], "optB88-vdW": ["stays", "stays", "stays"], "HSE06-D3(BJ)": ["stays", "stays", "stays"], "ωB97M-V": ["stays", "stays", "stays"]}}, "log10_of_the_precursor's_uptake_on_TaN(100)_over_that_on_SiO₂": {"without the inhibitor": {"r²SCAN+rVV10": [1.0, 1.8, 2.2], "rev-vdW-DF2": [2.0, 2.5, 2.8], "optB88-vdW": [0.0, 0.4, 1.0], "spread": [2.0, 2.1, 1.8]}}, "at_400_C": {"the inhibitor": "By r²SCAN+rVV10, on TaN(100) the inhibitor stays, and on SiO₂ it stays. On TaN(100) heat breaks up a better-held molecule of the layer in very roughly 10^1 s (C₄H₁₀O₃P* → C₄H₁₀O₂P* + O*, +1.2 eV), though its fragments may rejoin. What that leaves can differ from the calculated gap. On TaN(100) the layer may decompose far sooner than calculated, by a scission that wasn't searched. By rev-vdW-DF2 and optB88-vdW, on TaN(100) it thins or decomposes.", "without the inhibitor": "By r²SCAN+rVV10, on TaN(100) the precursor binds by 8.3 eV and stays, and is assumed to be taken up at every collision, which is an upper limit, as any barrier on its way in is left out. On TaN(100) the face has to rearrange to reach its bound state. On SiO₂ the precursor is taken up by reacting (O–H* + MoCl₅ → O–MoCl₄* + HCl), at about 10^2 s⁻¹. On SiO₂ that reaction may have an easier way than the one that is given, so the rate may be too low. Its calculated uptake is at least tenfold faster on TaN(100) by r²SCAN+rVV10 and rev-vdW-DF2, but within tenfold on the two by optB88-vdW. It's over 1 s⁻¹ on both by all 3 methods."}}, "run_times": {"about": "Measured hours of all the calculations that this pair draws on, most of which other records share. A card is a GPU.", "programs": ["dft", "dft", "PET-MAD-S 1.6.0", "simple-dftd3 1.7"], "r²SCAN+rVV10": {"core_hours": 8697.56}, "rev-vdW-DF2": {"core_hours": 407.86}, "optB88-vdW": {"core_hours": 423.13}, "HSE06-D3(BJ)": {"core_hours": 3.9, "card_hours": 0.3}, "ωB97M-V": {"core_hours": 3.34, "card_hours": 0.28}, "searches, and other runs": {"core_hours": 1483.41, "card_hours": 0.26}}}